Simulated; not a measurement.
{"formula": "CsHSO4", "space_group": "P2_1/c", "property": "surface energy and band edges", "of": {"face": "(1 0 0)", "termination": "O, with H at 0.32 Å beneath it as cut"}, "method": {"name": "r²SCAN on a slab, with HSE06 for the band edges that are marked so", "program": "dft", "known_error": "In our tests on ten faces, ionisation energies were on average 0.4 eV off in HSE06 and 0.8 in r²SCAN, and up to 1.1 and 1.7 too low (MgO), and seven faces' affinities 0.3 and 0.4 eV off on average, and up to 0.9 and 1.2; the surface energy is untested."}, "notes": ["The band edges are the crystal's own, and leave out the face's states in the gap.", "The slab is bare and stoichiometric. A learned potential (PET-OMat) chose its cut and starting positions, from which r²SCAN relaxed it, with its middle held. A reconstruction may have been missed.", "The remaining notes are on the crystal's structure and ground state.", "The gap in r²SCAN is typically 20 to 30% too narrow, by our tests."], "caution": "Some of these results are doubtful; see the notes after them.", "structure": {"cell": {"a": 7.783, "b": 8.172, "c": 7.732, "beta": 110.61}, "sites": [["Cs", "4e", 0.2147, 0.1292, 0.2088], ["H", "4e", 0.3701, 0.7049, 0.9529], ["S", "4e", 0.2479, 0.6316, 0.2216], ["O", "4e", 0.1025, 0.7507, 0.142], ["O", "4e", 0.1951, 0.0014, 0.8167], ["O", "4e", 0.3323, 0.5729, 0.0901], ["O", "4e", 0.4134, 0.727, 0.368]], "relaxed_in": "r²SCAN", "starting_structure": "a measured one from the Crystallography Open Database", "slab": {"atoms": 84, "thickness_A": 21.9, "surface_cell": {"a": 7.73, "b": 8.17, "gamma": 90.0}}}, "values": {"surface_energy_J_per_m2": 0.11, "ionisation_energy_eV": 7.39, "electron_affinity_eV": 1.11, "ionisation_energy_hse06_eV": 8.25, "electron_affinity_hse06_eV": 0.88, "gap_at_face_eV": 6.06, "filled_surface_states_above_valence_top_eV": 0.22, "tensile_surface_stress_averaged_over_directions_N_per_m": 0.2, "outer_atoms_move_out_from_slab_middle_A": {"O": 0.01}}, "ground_state": {"method": "r²SCAN", "program": "dft", "energy_above_hull_meV_per_atom": 0, "magnetic_order": "none"}, "notes_on_the_results": {"notes": ["The face is weakly bound and r²SCAN lacks long-range dispersion forces, so its surface energy may be too low.", "The gap is wider than any in our tests, so the band edges may be off by more than in those.", "The cut breaks 12.7 Cs–O (3.25 to 3.35 Å) bonds per nm², besides 6.3 Cs–O (3.72 Å) contacts, for the two new faces together.", "Another cut of this face gives 0.19 J/m²."]}, "run_times": {"this_property": ["The learned potential PET-OMat, first guess at the structure, which DFT may not use (28 atoms): 16 s on 4 vCPUs (AMD EPYC).", "The learned potential PET-OMat, screening and relaxations of candidate slabs, 3 runs (at most 128 atoms): from 3.2 min (1 face) to 15 min (14 faces) on 16 vCPUs, summing to 24 min.", "r²SCAN relaxation in a fixed cell, 10 runs (cell with vacuum): from 22 s (56 atoms, 6 k-points, 5 steps) to 59 s (84 atoms, 9 k-points, 9 steps) on 16 vCPUs, summing to 6.3 min.", "r²SCAN single point, 15 runs (cell with vacuum): from 12 s (56 atoms, 4 k-points) to 39 s (84 atoms, 9 k-points) on 16 vCPUs, summing to 5.0 min.", "r²SCAN single point, 3 runs (28 atoms): from 12 s to 16 s (both of those: 36 k-points) on 4 vCPUs (AMD EPYC), summing to 40 s.", "r²SCAN single point with band energies, 5 runs (84 atoms, 9 k-points, cell with vacuum): from 44 s (bands at 16 k-points) to 84 s (bands at 20 k-points) on 16 vCPUs (AMD EPYC), summing to 4.6 min.", "r²SCAN single point with band energies (28 atoms, 20 k-points, bands at 1 k-point): 10 s on 4 vCPUs (AMD EPYC).", "HSE06 single point, 6 runs: from 18 s (28 atoms, 20 k-points) to 63 s (56 atoms, 4 k-points, cell with vacuum) on 16 vCPUs (AMD EPYC), summing to 4.7 min.", "Together these used 12 vCPU-hours.", "These runs were for 5 cuts of its faces together."]}}